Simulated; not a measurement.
{"fragment": "CCHCHCO", "formula": "C4H2O", "face": "W(110)", "about": "Part of a network of reactions for the thermal atomic layer deposition of W on itself. The slab was cut from the crystal at rev-vdW-DF2's lattice (a = 3.172 Å), and is 6.7 Å thick, with its lowest 50% of atoms held. In rev-vdW-DF2's tests of this slab with Cl, CO and an adatom, a finer k-mesh than the energies' moved an energy of adsorption by up to 0.04 eV (2.1%), a wider cell (where the site was the same) by 0.010 eV (0.5%), and more held layers by 0.02 eV (0.8%), where the percentages are of those energies' mean size.", "method": "Plane-wave PAW DFT. rev-vdW-DF2 made the structures and vibrations, from starts that learned potentials proposed, and r²SCAN+rVV10, optB88-vdW and RPBE are single points on those structures. optB88-vdW is close kin to rev-vdW-DF2, so their agreement shows little, and RPBE has no dispersion, so it binds large fragments too weakly. A star marks what is adsorbed. Each fragment is alone in its cell on a clean face, where a film that grows is crowded and rough. Energies are electronic, with no zero-point energy unless they say so. The slab is W64, with its lowest 32 atoms held, in a cell of 1.14 nm² by 22.5 Å, with a dipole correction. Its k-mesh is 3×3 for structures and 3×3 for energies, which are extrapolated from a Gaussian smearing of 0.2 eV. Each energy had a search for lower electronic states. rev-vdW-DF2's also tested for a magnet, and the other methods have spin only where it found one. Free molecules and solids were relaxed in rev-vdW-DF2 too, in cells and meshes of their own, and each method has one cutoff for them and the slab. Atoms count as bonded within 1.22 times the sum of their covalent radii plus 0.1 Å, and hollows of different stacking aren't told apart. Wavenumbers are with the slab held still, so by the reduced mass the stretch of a bond to one of its atoms is too low, by up to about half where that atom is much the lighter.", "search": "The learned potential PET-MAD relaxed 112 starts, which were made by docking it at random sites. It then tried 96 changes to the lowest. Another learned potential relaxed 144 more starts. DFT relaxed 5 of the proposed structures.", "known_errors": ["Against 9 binding energies of H, O and small molecules on Ru, Rh and Ir, derived from measurements, the mean absolute error was 0.33 eV (29% of the mean size) in rev-vdW-DF2, 0.49 (43%) in r²SCAN+rVV10, 0.33 (29%) in optB88-vdW and 0.29 (25%) in RPBE. In rev-vdW-DF2, all of them were too strong. RPBE's error is mostly that of NH₃ and two alkanes, which it binds too weakly or not at all. In rev-vdW-DF2, 7 differences between them of over 0.2 eV (0.61 on average) were 25% off, and 100% had the right sign. So rev-vdW-DF2 missed our pass mark (0.2 eV and 25%, with differences under 50% off and 85% right in sign). Trends between faces are barely tested. No measured case had a halogen, a precursor or a large ligand, or was on Mo or a compound.", "A random 75 early fragments were searched again, about three times as hard and from another seed. In rev-vdW-DF2 that found a state over 0.1 eV lower (3% of a mean formation energy) in 6 of them, by at most 0.8 eV. The larger ones among them had had about 50 to 65 starts on PET-MAD, where later ones have 112."], "first_starts_that_became_something_else_on_PET-MAD": {"CHCHC* + CO*": 5, "CHCO* + CHC*": 2, "CHCCHCO*": 2}, "formation_energy_eV": {"reaction": "4 CH4(g) + H2O(g) → CCHCHCO* + 8 H2(g)", "rev-vdW-DF2": 2.31, "r²SCAN+rVV10": 2.56, "optB88-vdW": 2.38, "RPBE": 3.99, "range": "1.68 eV, 60% of their mean size (0.25 eV without RPBE)", "signs": "agree"}, "in_rev-vdW-DF2": {"bonded": "C to 3 W (×2); C to 1 W (×2); O to 2 W", "bonds_to_the_slab_Å": {"C1–W(s)": [2.02, 2.22, 2.25], "C2–W(s)": [2.39], "C4–W(s)": [2.45], "C6–W(s)": [2.11, 2.44, 2.48], "O7–W(s)": [2.11, 2.2]}, "own_bonds_Å": {"C1–C2": 1.42, "C2–H3": 1.09, "C2–C4": 1.41, "C4–H5": 1.09, "C4–C6": 1.43, "C6–O7": 1.42}, "bader_charge_e": -2.11, "bader_charges_e": {"C1": -0.91, "C2": -0.08, "H3": 0.06, "C4": -0.11, "H5": 0.07, "C6": -0.07, "O7": -1.07}, "work_function_eV": {"clean": 5.02, "with_it": 4.69}, "d_band_centre_of_the_bonded_atoms_when_clean_eV": 0.0, "largest_move_of_a_slab_atom_Å": 0.17, "wavenumbers_cm-1": "157 224 265 315 379 382 431 450 490 550 692 806 888 961 1066 1152 1208 1359 1371 3041 3058", "poses_and_their_eV_above_it_on_the_structures_mesh": [["C to 3 W (×2); C to 1 W (×2); O to 2 W", 0.0], ["C to 3 W (×2); C to 1 W (×2); O to 2 W", 0.15], ["C to 3 W (×2); C to 1 W (×2); O to 1 W", 0.34], ["C to 3 W (×2); C to 1 W; C to 2 W; O to 1 W", 0.55]], "structure_Å": "C1 0.00 0.00 1.37; C2 0.44 0.90 2.38; H3 1.26 0.64 3.05; C4 -0.08 2.21 2.44; H5 0.33 2.95 3.13; C6 -1.14 2.62 1.56; O7 -1.53 3.98 1.65; W(s) -1.22 -0.93 0.06; W(s) 0.65 1.74 0.15; W(s) 1.55 -0.92 0.03; W(s) -2.20 1.61 0.04; W(s) -0.24 4.35 0.02; W(s) -3.04 4.30 0.08"}, "run_times": ["a search for a fragment's poses with the learned potential PET-MAD (71 atoms): 319 s on 16 vCPUs (Intel Xeon).", "relaxations with a learned potential, and not DFT (71 atoms): 15 s on one shared H100.", "rev-vdW-DF2 relaxation of a slab, 6 runs (64 to 71 atoms): 78 to 710 s each on 16 vCPUs (AMD EPYC, Intel Xeon).", "rev-vdW-DF2 single point on a slab, with a search for lower electronic states, 3 runs (64 to 71 atoms): 35 to 589 s each on 16 vCPUs (AMD EPYC, Intel Xeon).", "r²SCAN+rVV10 single point on a slab, with a search for lower electronic states, 2 runs (64 to 71 atoms): 125 to 196 s each on 16 vCPUs (AMD EPYC, Intel Xeon).", "optB88-vdW single point on a slab, with a search for lower electronic states, 2 runs (64 to 71 atoms): 57 to 75 s each on 16 vCPUs (AMD EPYC).", "RPBE single point on a slab, with a search for lower electronic states, 2 runs (64 to 71 atoms): 36 to 126 s each on 16 vCPUs (AMD EPYC, Intel Xeon).", "rev-vdW-DF2 force constants of an adsorbate by finite differences in the DFT code, 2 runs (71 atoms): 827 to 875 s each on 16 vCPUs (AMD EPYC, Intel Xeon)."]}